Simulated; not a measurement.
{"formula": "Mg3Cr2Al18", "space_group": "Fd-3m", "property": "surface energy and work function", "of": {"face": "(1 0 0)", "terminations": ["MgAl4, with 2 Al at 0.70 Å beneath it as cut", "2 Al, with 4 Al at 0.26 Å beneath it as cut"]}, "method": {"name": "r²SCAN on a slab", "program": "dft", "known_error": "In our r²SCAN tests on four faces of Fe and Ni, work functions were 0.25 to 1.0 eV too low, and Fe's mean surface energy matched measurement; other magnets' are untested."}, "notes": ["The slab was started in the crystal's magnetic order, and no other was tried at the face.", "The surface stress is rough: in our test on one face of a metal, it went from 0.8 to 1.9 N/m with the mesh and the thickness.", "The moments are sizes, for each element's outermost atoms, however deep those lie. Each is within a sphere whose radius is about 0.4 of its atom's shortest bond, so a change in that bond at the face changes the value by that alone.", "The cut breaks 30.8 Al–Al (2.70 to 2.89 Å), 13.5 Mg–Al (3.09 to 3.21 Å), 7.7 Cr–Al (2.55 to 2.77 Å) and 1.9 Mg–Mg (3.12 Å) bonds per nm², for the two new faces together.", "The slab's two sides differ, so its energy and stress are their means, and any pair of numbers is in the order of the terminations.", "The slab is bare and stoichiometric. A learned potential (PET-OMat) chose its cut and starting positions, from which r²SCAN relaxed it, with its middle held. A reconstruction may have been missed, and no other thickness was tried.", "The remaining notes are on the crystal's structure and ground state.", "r²SCAN can give a metal moments that are too large, or that the real one lacks, and can choose the wrong order."], "structure": {"origin_choice": 2, "cell": {"a": 14.408}, "sites": [["Mg", "8a", 0.125, 0.125, 0.125], ["Mg", "16c", 0, 0, 0], ["Cr", "16d", 0.5, 0.5, 0.5], ["Al", "48f", 0.4879, 0.125, 0.125], ["Al", "96g", 0.058, 0.058, 0.3263]], "relaxed_in": "r²SCAN", "starting_structure": "a calculated one from the Materials Project", "slab": {"atoms": 92, "thickness_A": 14.4, "surface_cell": {"a": 10.19, "b": 10.19, "gamma": 90.0}}}, "values": {"mean_surface_energy_J_per_m2": 1.19, "work_function_eV": [4.0, 4.31], "mean_tensile_surface_stress_averaged_over_directions_N_per_m": 1.3, "outer_atoms_move_out_from_slab_middle_A": [{"Mg": -0.22, "Al": -0.03}, {"Al": -0.1}], "moment_within_spheres_of_topmost_atoms_μB": [{"Cr": 2.03}, {"Cr": 2.55}], "their_moment_within_spheres_in_the_crystal_μB": [{"Cr": 1.56}, {"Cr": 1.56}]}, "ground_state": {"method": "r²SCAN", "program": "dft", "energy_above_hull_meV_per_atom": 0, "magnetic_order": "ferromagnetic"}, "notes_on_the_results": {"notes": ["Another cut of this face gives 1.14 J/m², as the mean of its two sides."]}, "run_times": {"this_property": ["The learned potential PET-OMat, first guess at the structure, which DFT may not use (46 atoms): 7 s on 4 vCPUs (Intel Xeon).", "The learned potential PET-OMat, screening and relaxations of candidate slabs, 5 runs: from 8 s (at most 96 atoms) to 3.2 min (at most 200 atoms, 6 faces) on 16 vCPUs (AMD EPYC), summing to 6.9 min.", "r²SCAN relaxation in a fixed cell, 6 runs (spin-polarised, cell with vacuum): from 57 s (92 atoms, 16 k-points, 5 steps) to 7.5 min (138 atoms, 12 k-points, 8 steps) on 16 vCPUs, summing to 23 min.", "r²SCAN single point, 9 runs (spin-polarised): from 66 s (92 atoms, 36 k-points, cell with vacuum) to 4.8 min (46 atoms, 312 k-points) on 16 vCPUs, summing to 27 min.", "Together these used 15 vCPU-hours.", "These runs were for 6 cuts of its faces together."]}}